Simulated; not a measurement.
{"formula": "Cs2AgHoCl6", "space_group": "Fm-3m", "property": "relaxed structure and formation energy", "method": {"name": "r²SCAN+rVV10", "program": "our DFT code"}, "notes": ["A learned potential took the relaxation's first steps, and DFT finished it. No distortion of lower symmetry was looked for, except any that an order of spins or orbitals brings, so the crystal may be unstable against one.", "The hull is built from a list of measured and predicted phases of these elements, in the same method. Most of those were relaxed by a learned potential and then loosely by DFT, which in a few left the potential's cell as it was.", "The formation energy is relative to bcc Cs, fcc Ag, hcp Ho (taken without spin, though weak 5d moments would lower that metal by about 20 meV per atom in r²SCAN with 4f frozen) and Cl₂ molecules.", "Our list of phases has no other structure of this formula, so none was compared.", "Ho is calculated as trivalent, with its 4f electrons held in the core, so their moment and levels are left out. Its PAW file is pslibrary's, regenerated with an added f projector that was set by agreement with VASP.", "Holding 4f in the core leaves false steps in formation energy from one lanthanide to the next. The energy above the hull mostly cancels these steps. A frozen 4f shell overstates the lanthanides' contraction. In our r²SCAN tests against measured cells, insulators' volumes were typically 2% too large with Pr or Nd and 1 to 2% too small with Dy to Tm, against 0.5% too large with Y, La or Lu.", "r²SCAN+rVV10 puts Cu's and Ag's filled d levels too high, so such a compound's gap is typically 1 to 2 eV too narrow, and can close."], "structure": {"cell": {"a": 10.596}, "sites": [["Cs", "8c", 0.25, 0.25, 0.25], ["Ag", "4a", 0, 0, 0], ["Ho", "4b", 0.5, 0.5, 0.5], ["Cl", "24e", 0.2545, 0, 0]], "relaxed_in": "r²SCAN+rVV10", "before_relaxation": {"source": "a guess, made by putting other elements into another crystal's structure, and relaxing or resizing it with learned potentials", "space_group": "Fm-3m", "cell": {"a": 10.729}, "sites": [["Cs", "8c", 0.25, 0.25, 0.25], ["Ag", "4a", 0, 0, 0], ["Ho", "4b", 0.5, 0.5, 0.5], ["Cl", "24e", 0.2573, 0, 0]]}}, "values": {"formation_energy_eV_per_atom": -2.239, "energy_above_hull_meV_per_atom": 0, "band_gap_eV": 4.36, "gap_is_direct": false, "least_direct_gap_eV": 4.76, "density_g_per_cm3": 4.19, "volume_Å3_per_atom": 29.74, "magnetic_order_without_4f_moments": "none", "dimensions_of_bonding": 3, "is_polar": false, "nearest_neighbours_Å": {"Ho–Cl": 2.6, "Ag–Cl": 2.7, "Cs–Cl": 3.75}, "neighbours": {"Cs": "12 Cl at 3.75 Å [CsCl₁₂ cuboctahedron]", "Ag": "6 Cl at 2.70 Å [AgCl₆ octahedron]", "Ho": "6 Cl at 2.60 Å [HoCl₆ octahedron]", "Cl": "1 Ho at 2.60 Å, 1 Ag at 2.70 Å and 4 Cs at 3.75 Å"}, "lowest_mixture_of_other_formulas": [{"formula": "Cs2HoCl5", "space_group": "Pnma", "share_of_atoms": 0.8, "formation_energy_eV_per_atom": -2.61, "structure_is_from": "the Materials Project"}, {"formula": "AgCl", "space_group": "Fm-3m", "share_of_atoms": 0.2, "formation_energy_eV_per_atom": -0.673, "structure_is_from": "the Materials Project"}], "energy_above_that_mixture_meV_per_atom": -17}, "notes_on_the_results": {"notes": ["Through its 6 Cl, Ag shares corners with 6 Ho. Through its 6 Cl, Ho shares corners with 6 Ag. That count leaves out Cs.", "The relaxed crystal is itself among the listed phases, one built by analogy with a form of Cs₂AgYCl₆.", "No moments survive from a start with parallel spins.", "The band gap is indirect, from L to Γ. The least direct gap lies at L."], "on_the_method": {"known_error": "On compounds with a large volume per atom in our tests, it missed measured formation enthalpies by 0.06 eV per atom and volumes by 1.7% on average. Its competing phases and elements may have used any of our builds. Put on one zero, their energies agreed within 0.13 meV per atom in nine of ten, but about one magnetic run in fifty ended in another state."}}, "run_times": {"relaxation_and_ground_state": ["The learned potential PET-OMat, first guess at the structure, which DFT may not use (10 atoms): 6 s on 4 vCPUs (AMD EPYC).", "Our DFT code, r²SCAN+rVV10 single point, 2 runs (10 atoms): 8 s (3×3×3 k-mesh, spin-polarised) and 8 s (5×5×5 k-mesh) on 4 vCPUs (Intel Xeon).", "Our DFT code, r²SCAN+rVV10 relaxation (10 atoms, 3×3×3 k-mesh, 5 steps): 11 s on 4 vCPUs (Intel Xeon).", "Our DFT code, r²SCAN+rVV10 single point with band energies, 2 runs (10 atoms, 3×3×3 k-mesh): 6 s (bands at 5 k-points) and 10 s (bands at 21 k-points) on 4 vCPUs (Intel Xeon).", "Together these used 3.3 vCPU-minutes."]}}